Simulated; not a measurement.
{"formula": "Ba3SrP2N6", "space_group": "P-3m1", "property": "Bader charges", "method": {"name": "r²SCAN, with Bader's analysis of the density", "program": "our DFT code", "known_error": "In our tests on over 100 crystals, our DFT code's and VASP's mean charges of an element differed by 0.01 e in the median, and by about 0.3 e at most, in perchlorates, where our DFT code's match a calculation with all the electrons."}, "notes": ["A Bader charge is not an oxidation state: in a salt it's usually smaller, and in an alloy it also counts how the atoms share the space.", "Our own script averages the atoms' charges, and gives any maximum of the density on a bond between two like atoms of a non-metal or metalloid to those atoms."], "structure": {"cell": {"a": 6.107, "c": 7.198}, "sites": [["Ba", "1a", 0, 0, 0], ["Ba", "2d", "1/3", "2/3", 0.2928], ["Sr", "1b", 0, 0, 0.5], ["P", "2d", "1/3", "2/3", 0.7387], ["N", "6i", 0.1842, 0.8158, 0.7308]], "relaxed_in": "r²SCAN", "starting_structure": "a calculated one from the Alexandria database"}, "values": {"mean_charges_e": {"Ba": 1.51, "Sr": 1.55, "P": 3.13, "N": -2.06}, "mean_basin_volumes_Å3": {"Ba": 27.0, "Sr": 16.3, "P": 7.1, "N": 20.2}}, "ground_state": {"method": "r²SCAN", "program": "our DFT code", "energy_above_hull_meV_per_atom": 65, "magnetic_order": "none"}, "notes_on_the_results": {"notes": ["The remaining notes are on the crystal's structure and ground state.", "At its size, the gap in r²SCAN is typically 20 to 40% too narrow, by our tests, and can be under half the real one."]}, "run_times": {"this_property": ["Our DFT code, r²SCAN single point with Bader charges (12 atoms, 180 k-points): 13 s on 4 vCPUs (AMD EPYC)."]}}